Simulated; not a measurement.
{"formula": "CrMn2Si6", "space_group": "C222", "property": "refractive index and optical absorption", "method": {"name": "r²SCAN by independent particles, moved to HSE06's gap, without excitons, local fields, phonons or spin–orbit coupling", "program": "dft", "known_error": "We have no test on magnets, and in our tests on 54 other crystals with direct gaps over 1.2 eV, it missed the refractive index measured below the gap by 3% on average."}, "notes": ["In a magnet one shift for all transitions is crude, and those within an ion's own shell, which colour many such crystals, are missing.", "HSE06 can hold up moments and open a false gap in a compound that is really a metal, as many with one d electron or a mixed valence are.", "The onsets share the error of HSE06's gap. In our tests on 44 magnetic insulators of 3d metals, HSE06 missed the measured gap, mostly an edge of absorption, by 0.7 eV on average, and was usually too wide.", "The remaining notes are on the crystal's structure and ground state.", "r²SCAN puts the magnetic metals Cr, Fe and Co too low in energy beside many of their compounds, so one that has been made can seem unstable, most of all where that element is among its competing phases.", "r²SCAN can choose the wrong magnetic order, or give one to a crystal that really has none."], "caution": "The crystal's structure or ground state is in some doubt; see the notes after the results.", "structure": {"cell": {"a": 4.373, "b": 7.481, "c": 6.381}, "sites": [["Cr", "2a", 0, 0, 0], ["Mn", "4k", 0.25, 0.25, 0.6753], ["Si", "4g", 0, 0.3338, 0], ["Si", "8l", 0.25, 0.0843, 0.3346]], "relaxed_in": "r²SCAN", "starting_structure": "a calculated one from the Alexandria database"}, "values": {"refractive_index_at_long_wavelengths": 6.62, "electronic_permittivity": 43.8, "refractive_index_at_589_nm": 4.35, "refractive_index_at_589_nm_by_polarisation": {"along a": 4.64, "along b": 3.93, "along c": 4.46}, "birefringence_at_long_wavelengths": 0.956, "birefringence_at_589_nm": 0.707, "abbe_number": null, "onset_of_direct_absorption_at_1_per_μm_eV": 0.33, "onset_above_band_gap_eV": 0.01, "onset_of_direct_absorption_at_10_per_μm_eV": 0.48, "direct_absorption_at_589_nm_per_μm": 38, "efficiency_of_an_ideal_solar_cell_0.5_μm_thick_by_direct_absorption_percent": 5.7}, "ground_state": {"method": "r²SCAN", "program": "dft", "energy_above_hull_meV_per_atom": 82, "magnetic_order": "antiferromagnetic"}, "notes_on_the_results": {"notes": ["Every transition is moved up by 0.04 eV, which makes the least direct gap 0.33 eV, as in HSE06. That is also its band gap, to within 0.02 eV.", "The transition across r²SCAN's least direct gap is weak: its Kane energy 2|p|²/m is 0.25 eV, as a mean over polarisations (0.00 along a, 0.73 along b and 0.00 along c). The first transition at that point whose mean Kane energy is 1 eV or more lies 2.37 eV higher.", "The polarisations' onsets lie close together: their spread, from where one reaches 1 per μm to where all do, is 0.08 eV.", "Up to 7 eV, the mean ε₂, smoothed by 0.1 eV, has peaks of 25 at 0.6 eV, 20 at 1.5 eV and 27 at 4.9 eV.", "Light of 589 nm lies above the direct gap, so the index there is the real part of a complex one, which we haven't tested and which can change fast with the wavelength. The mean index doesn't rise from 656 nm to 486, where it is 4.72 and 4.22, so it has no Abbe number.", "Sunlight (AM1.5G) offers 68.8 mA/cm² above the band gap of 0.32 eV, of which a film 500 nm thick on a mirror, with no reflection at its front, absorbs 68.4. With only the radiative loss of a perfect absorber with that gap, a film's efficiency would be 5.7%.", "The remaining notes are on the crystal's structure and ground state.", "Calculated moments can open a gap as narrow as this crystal's in one that is really a metal, as r²SCAN's do in TaSe₂, though a real gap may also be wider."]}, "run_times": {"this_property": ["HSE06 single point with band energies, 4 runs (18 atoms, 45 k-points, spin-polarised): from 58 s to 1.7 min (both of those: bands at 15 k-points) on 16 vCPUs, summing to 5.2 min.", "HSE06 single point (18 atoms, 45 k-points, spin-polarised): 29 s on 16 vCPUs (AMD EPYC).", "r²SCAN single point with independent-particle optics (18 atoms, 192 k-points, 96-point k-mesh for the optics, 147 bands, k·p interpolation between the k-points, spin-polarised): 54 s on 16 vCPUs (AMD EPYC).", "r²SCAN single point with independent-particle optics (18 atoms, 192 k-points, 1 k-point for the optics, 51 empty bands, spin-polarised): 37 s on 16 vCPUs (AMD EPYC).", "Together these used 1.9 vCPU-hours."]}}